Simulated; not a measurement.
{"formula": "LiBaFeF6", "space_group": "P312", "property": "magnetocrystalline anisotropy and orbital moments", "method": {"name": "r²SCAN with spin–orbit coupling, in the projected form, by second variation", "program": "dft", "known_error": "On insulators with first-row d³ or high-spin d⁵ ions in our tests, it missed the measured anisotropy by up to 0.35 meV per magnetic atom. On eight of those in the DFT code, second variation missed by up to 0.13 meV, which was half of that crystal's measured value, and gave the wrong sign for one with a tiny anisotropy. r²SCAN has no unique form for spins that can tilt. On 60 random magnets with small cells, in the DFT code but with older PAW data and coarser k-meshes, the spin–orbit part in its multicollinear form, which we trust less, differed from the projected form's by a median of 21%, and had the other sign for 6. In the projected form, second variation came within 10% of self-consistent runs for 56 of the 58 of those that had both."}, "notes": ["These values belong to the calculated collinear order, which may well not be the real one, and another order would have others.", "The anisotropy is for 0 K, and includes the dipolar energy. We haven't tested the orbital moments against measurements.", "The remaining notes are on the crystal's structure and ground state.", "In our tests on five chlorides and bromides, the gap in r²SCAN with a U was up to 1.5 eV too narrow. We have tested no fluoride, whose gap may be several eV too narrow.", "r²SCAN+U can choose the wrong magnetic order, or give one to a crystal that really has none."], "caution": "Some of these results are doubtful; see the notes after them.", "structure": {"cell": {"a": 5.256, "c": 5.561}, "sites": [["Li", "1a", 0, 0, 0], ["Ba", "1d", "1/3", "2/3", 0.5], ["Fe", "1e", "2/3", "1/3", 0], ["F", "6l", 0.3451, 0.0551, 0.2009]], "relaxed_in": "r²SCAN+U (U = 2.5 eV on Fe)", "starting_structure": "a calculated one from the Alexandria database"}, "values": {"anisotropy_constant_MJ_per_m3": 0.0099, "anisotropy_energy_meV_per_magnetic_atom": 0.0082, "easy_axis": "c", "direction_is_clear_of_the_known_error": false, "spin_magnetisation_T": 0.44, "orbital_moments_μB": {"spins along c": {"Fe": 0.011}, "spins along [1 −1 0]": {"Fe": 0.011}}}, "ground_state": {"method": "r²SCAN+U", "program": "dft", "energy_above_hull_meV_per_atom": 16, "magnetic_order": "ferromagnetic", "kind_of_order_is_decided_in_this_method": false}, "notes_on_the_results": {"notes": ["Spin–orbit coupling is added to the collinear state by second variation. In r²SCAN the spin moments within atomic spheres are Fe 4.03, F 0.10 μB. This calculation leaves out the U, so its moments and gap differ from the ground state's. Without spin–orbit coupling, and on a rough k-mesh, the gap is about 2.9 eV.", "The easy axis comes out as c. Spins at right angles to it, along [1 −1 0], cost 0.0082 meV per magnetic atom more, so K = 0.0099 MJ/m³, to within about 0.0015 from the k-points and their smearing. K is less than semilocal functionals usually miss by in an insulator, so which direction is easier isn't settled.", "In meV per magnetic atom, the energy along [1 −1 0] less that along c is made of +0.0188 from spin–orbit coupling in second variation and −0.0106 from the dipolar fields between the atoms (without a sample's shape). Half the change in each element's spin–orbit energy is Li +0.0000, Ba −0.0034, Fe +0.0192, F +0.0034. That splits what two elements cause together equally between them, and would add up to the first part if second order were exact.", "Orbital moments are means over a site's atoms, projected on orthogonalised (Löwdin) atomic orbitals, in second variation, and positive where parallel to the atom's spin.", "The anisotropy field 2|K|/M would be 0.057 T and the hardness 0.25, but no field, magnetic hardness or energy product is given as a value, since K's sign isn't settled.", "The dipolar part is summed over the spin density of the run without spin–orbit coupling. It leaves out each atom's field on itself, taking an atom to be all the points that lie nearest to it. With touching spheres as the atoms, it would be −0.0107 meV per magnetic atom, in place of −0.0106.", "In its projected form, r²SCAN sees the spin density only along the direction that is being tested, so a tilt of the spins away from that direction has no exchange field.", "The finest k-mesh has 648 points, with a smearing of 0.05 eV. The directions are compared by their free energies at that smearing. The PAW data and the cutoff, of 627 eV, are the defaults of the DFT code.", "The remaining notes are on the crystal's structure and ground state.", "The magnetic order is undecided, since the lowest states are too close to rank with confidence.", "The gap depends on the order: in r²SCAN+U and on the same k-points, another state, with opposed spins and no net moment, has a gap that is 0.05 eV wider."]}, "run_times": {"this_property": ["r²SCAN single point (9 atoms, 81 k-points, spin-polarised): 21 s on 4 vCPUs (Intel Xeon).", "NumPy and SciPy, dipolar sum over the spin density: 9 s on 4 vCPUs (Intel Xeon).", "r²SCAN single point with force-theorem magnetic anisotropy, continued from the converged state (9 atoms, 81 k-points, 648-point k-mesh for the non-self-consistent bands, spin-polarised): 2.2 min on 4 vCPUs (Intel Xeon).", "Together these used 11 vCPU-minutes."]}}